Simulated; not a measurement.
{"formula": "Fe4CoGa2", "space_group": "R-3m", "property": "orbital make-up of the electronic states", "method": {"name": "r²SCAN, with Löwdin's projections of the states", "program": "our DFT code", "known_error": "In our tests on 61 crystals, our DFT code and VASP agreed within 0.05 eV on a centre and 1 point on a share nine times in ten, but another choice of orbitals often changes a share by 10 to 60% of itself, and typically moves a centre by 0.1 eV, or by 0.3 for an early metal's d and 0.7 for a metal's p."}, "notes": ["Our DFT code projects the states on free atoms' orbitals, made orthogonal by Löwdin's method, and our own script averages over energy, so counts and shares are approximate.", "A shell's centre is the mean energy of the middle 80% of its filled states, over all its element's atoms, and its marks are the means around their 10% and 90% points. Its count includes its share of the bonds, so a formally empty shell has one too.", "Energies are from the Fermi level, and states are counted down to −12 eV, or −17 for Ga 4s and Ga 4p. A shell may have gaps between its marks, so its centre is a mean and needn't be a level. Weight in a distant band can pull a mark far out, and the centre too.", "Densities of states are of both spins, and are converged to about 5%, except beside narrow peaks and in dips. Those at the Fermi level are averaged over about 0.1 eV, so beside a steep edge they take in its tail.", "The rest of the states lies in shells that aren't named, such as most elements' outer s, or in no orbital, as between the atoms. Most metals' empty p shells aren't projected on, so their neighbours' counts and shares take in part of that weight.", "The remaining notes are on the crystal's structure and ground state.", "r²SCAN puts the magnetic metals Cr, Fe and Co too low in energy beside many of their compounds, so one that has been made can seem unstable, most of all where that element is among its competing phases.", "r²SCAN can give a metal moments that are too large, or that the real one lacks, and can choose the wrong order."], "values": {"filled_shells": {"Fe 3d": {"electrons_per_atom": 6.8, "centre_eV": -2.55, "lower_mark_eV": -4.6, "upper_mark_eV": -0.8}, "Co 3d": {"electrons_per_atom": 7.9, "centre_eV": -2.3, "lower_mark_eV": -4.2, "upper_mark_eV": -0.8}, "Ga 4s": {"electrons_per_atom": 1.2, "centre_eV": -7.56, "lower_mark_eV": -10.1, "upper_mark_eV": -3.3}, "Ga 4p": {"electrons_per_atom": 2.7, "centre_eV": -4.03, "lower_mark_eV": -7.7, "upper_mark_eV": -1.2}}, "states_at_the_fermi_level_per_eV_per_atom": 0.61, "mean_states_per_eV_per_atom_in_ranges_from_the_fermi_level": {"−1.5 to 0 eV": 0.91, "−0.3 to 0 eV": 0.66, "0 to 0.3 eV": 0.54, "0 to 1.5 eV": 0.51}, "shares_at_the_fermi_level_percent": {"Fe 3d": 53, "Co 3d": 27, "Ga 4p": 10, "Ga 4s": 2, "the rest": 8}, "states_at_the_fermi_level_per_eV_per_atom_of_its_element": {"Fe 3d": 0.56, "Co 3d": 1.13, "Ga 4s": 0.046, "Ga 4p": 0.21}}, "structure": {"cell": {"a": 4.099, "c": 17.492}, "sites": [["Fe", "6c", 0, 0, 0.137], ["Fe", "6c", 0, 0, 0.4326], ["Co", "3a", 0, 0, 0], ["Ga", "6c", 0, 0, 0.2812]], "relaxed_in": "r²SCAN", "starting_structure": "a calculated one from the Alexandria database"}, "ground_state": {"method": "r²SCAN", "program": "our DFT code", "energy_above_hull_meV_per_atom": 64, "magnetic_order": "ferromagnetic"}, "notes_on_the_results": {"notes": ["Within 1.5 eV of the Fermi level the density of states, per eV and atom and averaged over about 0.1 eV, is highest (1.64) at −1.35 eV. Within 1.5 eV of the Fermi level it is lowest (0.35) at +1.00 eV."]}, "run_times": {"this_property": ["Our DFT code, r²SCAN single point with density of states (7 atoms, 10×10×10 k-mesh, 19×19×19 k-mesh for the density of states, spin-polarised): 36 s on 16 vCPUs (AMD EPYC)."]}}